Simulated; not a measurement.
{"material": "amorphous SiO₂/largely crystalline HfO₂ with an oxide layer of 75% Tl and 25% Lu", "family": "dipole layers between amorphous silica and largely crystalline hafnia", "design": {"dopant": "Tl", "codopant": "Lu", "share": 25}, "added_cations_1e14_per_cm2": {"Lu": 1.81, "Tl": 5.44}, "method": "Learned potentials made this structure. NEP89 quenched the two films, and PET-MAD relaxed them, and then, with every mass set to 25 u, melted the middle of the stack at 5000 K, held it at 3200 K for 4.5 ps, cooled it to 1400 K in 9 ps and then to 100 K, and relaxed it. r²SCAN at 500 eV (PAW, Γ point, dipole correction) then relaxed it for up to 12 steps, towards 0.12 eV/Å. Atoms tagged 0 stayed where the potentials put them, and those tagged 2 moved as one body. The undoped stacks' and crystalline oxides' values were calculated beforehand in the DFT code, with the same PAW files. A threshold shift is the vacuum step of a blank, which is the same stack with a layer of HfO₂, less this stack's.", "check_against_measurements": "This method missed its check: for six elements, differences between mean shifts were 0.32 V off, where 0.25 was allowed and predicting no change gives 0.44. That supports a large change's direction, and not its size. The other quantities are unchecked. No measured shift was compared for Lu. No measured shift was compared for Tl.", "limits": "There is no silicon channel, gate metal or fixed charge, and the layer was put at the interface by hand. The potentials have no explicit long-range electrostatics. PET-MAD's energies favour large dipoles more than r²SCAN's do, so it probably exaggerates differences between layers. The slab's free faces can set its gap. The melt's height is fixed by an assumed volume for each oxide, which the added thickness mostly repeats.", "note": "This is one small glass. Its step scatters from glass to glass by 0.6 to 1.2 V, depending on the layer, so only the mean of many is a prediction. A state's shares are as the DFT code divides it among the atoms, and another division would give other shares.", "zero_of_the_shifts": "The blank only adds HfO₂ to HfO₂, which should shift nothing, yet its vacuum step lies 0.26 ± 0.05 V from that of the stack with no layer, for an unknown cause. So the zero of these shifts is unsure by about that much, and those from the blank were mostly more negative than the measured ones.", "threshold_shift_of_all_cells_V": {"mean": -0.872, "standard_error": 0.071, "cells": 125, "mean_from_the_stack_with_no_layer": -0.607}, "r2SCAN": {"vacuum_step_hafnia_less_silica_eV": -0.928, "slab_gap_eV": 3.038, "highest_filled_state_shares": {"O": 0.62, "Si": 0.02, "Hf": 0.03, "Tl": 0.31, "Lu": 0.03}, "lowest_empty_state_shares": {"O": 0.34, "Si": 0.03, "Hf": 0.0, "Tl": 0.6, "Lu": 0.02}, "threshold_shift_V": -0.088, "largest_force_left_eV_per_angstrom": 0.124, "dopants": {"Lu": {"effective_coordination_number": 4.15, "oxygen_bond_angstrom": 2.133, "share_of_its_oxygens_on_Si": 0.75, "share_of_its_oxygens_on_Hf": 0.38}, "Tl": {"effective_coordination_number": 3.58, "oxygen_bond_angstrom": 2.639, "share_of_its_oxygens_on_Si": 0.9, "share_of_its_oxygens_on_Hf": 0.29}}, "Si_O_Si_bridges": 39, "oxygens_on_one_Si": 18, "O_O_bonds": 0}, "structure_from_the_learned_potentials": {"cell_angstrom": [10.5, 10.5, 29.0], "elements": "O Si O O O Si Si Si Si O O Si O O O O Si O O O O O O Si O Si O O O O O Si O O O O Si O O Si O O Si O Si Si O O O Si Si Si Si O Si Si O Si O O O Si Si O O O O O O O O O O Hf O O O Hf Hf Hf O O O Hf O O O O Hf Hf Hf Hf O Hf Hf O O O O O Hf Hf O O O Hf Hf Hf O O O O O O O Hf O O O O O O O Hf O O Hf Hf Hf O O Hf O O O O Hf O O O O O O Hf Tl O Tl Tl O Tl O Tl Tl Lu O O Lu O", "tags": "10011101111111000001100011010111011110101011100001010001110100000111000122221112212121111111212211222121222122221112111221121212211122112211221211111111111111", "positions_angstrom": [[2.224, 7.062, 11.972], [4.524, 10.298, 5.977], [1.972, 4.996, 6.523], [3.108, 0.095, 9.677], [0.106, 8.041, 13.395], [3.678, 5.587, 16.389], [3.104, 3.962, 7.093], [6.298, 6.94, 11.527], [6.882, 9.74, 10.648], [1.044, 9.044, 10.094], [0.686, 5.478, 13.203], [9.948, 3.35, 16.363], [1.486, 0.968, 11.502], [7.375, 3.294, 10.742], [4.598, 0.019, 7.615], [3.506, 0.895, 5.314], [0.924, 6.164, 6.988], [7.426, 4.479, 6.37], [9.435, 8.549, 8.687], [9.952, 1.757, 16.639], [7.222, 8.26, 11.29], [1.912, 10.171, 6.918], [0.801, 6.593, 8.557], [9.848, 1.529, 6.321], [0.346, 3.745, 15.089], [1.498, 4.516, 14.266], [3.828, 8.836, 5.753], [4.9, 1.881, 13.581], [4.62, 3.964, 6.426], [2.373, 5.346, 15.414], [6.565, 0.281, 11.806], [0.145, 7.763, 9.551], [3.237, 8.404, 8.271], [4.928, 5.712, 15.359], [1.586, 6.519, 19.171], [3.03, 9.513, 11.952], [2.024, 10.142, 10.799], [7.57, 10.186, 7.57], [7.47, 6.171, 15.234], [2.565, 8.672, 6.797], [6.422, 3.947, 14.007], [9.697, 3.078, 6.728], [6.266, 5.504, 14.425], [4.719, 7.468, 11.481], [0.638, 6.909, 12.408], [2.15, 1.126, 6.197], [9.974, 0.565, 7.634], [9.91, 5.659, 6.604], [6.497, 2.114, 6.957], [3.462, 8.004, 12.388], [7.138, 0.727, 6.387], [5.881, 2.538, 14.679], [8.919, 4.444, 7.076], [8.658, 4.427, 8.694], [4.135, 9.626, 8.9], [7.282, 4.453, 9.666], [5.542, 9.43, 9.7], [3.4, 9.05, 15.3], [6.092, 4.233, 8.572], [8.801, 9.64, 16.124], [2.488, 2.455, 7.092], [8.942, 10.105, 8.452], [6.124, 3.7, 7.029], [1.508, 7.546, 6.314], [8.492, 1.073, 5.542], [6.786, 5.867, 10.406], [8.249, 10.394, 9.922], [10.335, 6.936, 10.945], [3.309, 4.565, 8.558], [6.03, 0.002, 5.441], [0.724, 1.404, 5.464], [3.711, 8.069, 13.974], [3.53, 2.751, 21.868], [5.28, 3.867, 22.15], [0.033, 5.278, 21.668], [5.273, 5.238, 23.619], [5.098, 6.789, 19.544], [8.101, 0.985, 16.547], [6.899, 5.726, 19.61], [7.032, 1.284, 23.259], [7.03, 0.028, 21.677], [0.147, 9.319, 17.99], [1.778, 10.488, 23.631], [7.08, 0.478, 19.627], [7.027, 8.002, 21.86], [6.99, 7.214, 17.814], [1.678, 9.193, 20.074], [4.785, 8.963, 16.14], [1.88, 8.258, 18.246], [3.621, 0.5, 19.596], [10.461, 5.065, 19.545], [8.311, 5.564, 16.898], [3.518, 5.278, 21.668], [5.385, 2.966, 18.18], [8.783, 3.866, 22.153], [8.776, 5.241, 23.62], [1.818, 4.181, 20.023], [5.412, 9.471, 19.933], [8.785, 10.489, 23.629], [5.28, 10.489, 23.633], [5.277, 9.119, 22.16], [3.422, 5.443, 19.477], [3.527, 0.027, 21.676], [3.938, 1.616, 17.996], [0.032, 2.751, 21.87], [3.523, 6.529, 23.253], [1.78, 3.869, 22.156], [0.137, 0.2, 19.618], [0.031, 0.029, 21.672], [0.026, 8.003, 21.863], [5.284, 2.431, 23.679], [1.772, 7.682, 23.683], [5.406, 1.594, 19.923], [5.187, 4.248, 19.943], [1.746, 1.273, 19.48], [3.531, 1.282, 23.259], [2.94, 10.487, 14.733], [8.746, 4.207, 20.113], [6.839, 4.633, 17.995], [1.782, 2.431, 23.686], [5.278, 7.679, 23.681], [9.67, 7.126, 16.66], [8.965, 1.207, 19.463], [7.025, 6.532, 23.249], [7.033, 9.792, 17.915], [7.022, 5.277, 21.664], [5.293, 8.4, 18.128], [8.778, 9.119, 22.156], [0.032, 1.28, 23.26], [8.719, 9.198, 19.968], [3.778, 4.474, 17.63], [8.68, 8.441, 18.073], [7.034, 2.752, 21.866], [8.773, 7.681, 23.68], [7.017, 1.833, 17.952], [10.249, 4.388, 17.605], [1.776, 9.119, 22.156], [3.525, 8.002, 21.869], [2.331, 3.406, 13.477], [8.425, 3.734, 16.028], [1.776, 5.239, 23.63], [8.781, 2.432, 23.686], [8.921, 6.48, 19.043], [0.026, 6.533, 23.253], [2.39, 2.009, 16.436], [6.316, 6.328, 13.012], [3.752, 4.89, 10.745], [1.105, 3.064, 9.779], [3.485, 9.418, 18.309], [6.634, 9.294, 14.184], [3.567, 6.873, 17.446], [8.635, 1.909, 12.3], [5.247, 2.083, 10.969], [2.913, 1.417, 13.221], [2.024, 8.526, 16.085], [7.135, 1.454, 14.892], [10.48, 8.549, 15.402], [5.238, 2.881, 16.097]]}, "structure_after_r2SCAN": {"cell_angstrom": [10.5, 10.5, 29.0], "elements": "O Si O O O Si Si Si Si O O Si O O O O Si O O O O O O Si O Si O O O O O Si O O O O Si O O Si O O Si O Si Si O O O Si Si Si Si O Si Si O Si O O O Si Si O O O O O O O O O O Hf O O O Hf Hf Hf O O O Hf O O O O Hf Hf Hf Hf O Hf Hf O O O O O Hf Hf O O O Hf Hf Hf O O O O O O O Hf O O O O O O O Hf O O Hf Hf Hf O O Hf O O O O Hf O O O O O O Hf Tl O Tl Tl O Tl O Tl Tl Lu O O Lu O", "tags": "10011101111111000001100011010111011110101011100001010001110100000111000122221112212121111111212211222121222122221112111221121212211122112211221211111111111111", "positions_angstrom": [[2.167, 7.024, 11.727], [4.524, 10.298, 5.977], [1.972, 4.996, 6.523], [3.086, 0.11, 9.631], [0.163, 8.082, 13.255], [3.618, 5.386, 16.181], [3.104, 3.962, 7.093], [6.28, 6.907, 11.461], [6.891, 9.736, 10.657], [1.039, 9.008, 10.021], [0.632, 5.483, 13.03], [10.089, 3.22, 16.165], [1.375, 0.889, 11.427], [7.385, 3.297, 10.738], [4.598, 0.019, 7.615], [3.506, 0.895, 5.314], [0.924, 6.164, 6.988], [7.426, 4.479, 6.37], [9.435, 8.549, 8.687], [10.302, 1.654, 16.439], [7.19, 8.247, 11.299], [1.912, 10.171, 6.918], [0.801, 6.593, 8.557], [9.848, 1.529, 6.321], [0.227, 3.717, 14.789], [1.442, 4.439, 13.995], [3.828, 8.836, 5.753], [4.75, 1.582, 13.554], [4.62, 3.964, 6.426], [2.342, 5.166, 15.18], [6.61, 0.29, 11.811], [0.115, 7.749, 9.517], [3.237, 8.404, 8.271], [4.9, 5.513, 15.201], [1.516, 6.319, 19.01], [3.013, 9.462, 11.851], [1.994, 10.107, 10.717], [7.57, 10.186, 7.57], [7.489, 5.702, 15.013], [2.565, 8.672, 6.797], [6.263, 3.674, 13.779], [9.697, 3.078, 6.728], [6.189, 5.234, 14.225], [4.701, 7.42, 11.351], [0.609, 6.914, 12.271], [2.15, 1.126, 6.197], [9.974, 0.565, 7.634], [9.91, 5.659, 6.604], [6.497, 2.114, 6.957], [3.412, 7.923, 12.218], [7.138, 0.727, 6.387], [5.796, 2.284, 14.57], [8.919, 4.444, 7.076], [8.658, 4.427, 8.694], [4.135, 9.626, 8.9], [7.29, 4.449, 9.657], [5.539, 9.457, 9.712], [3.248, 8.819, 15.112], [6.092, 4.233, 8.572], [8.739, 9.685, 16.022], [2.488, 2.455, 7.092], [8.942, 10.105, 8.452], [6.124, 3.7, 7.029], [1.508, 7.546, 6.314], [8.492, 1.073, 5.542], [6.829, 5.892, 10.325], [8.259, 10.383, 9.922], [10.225, 6.934, 10.876], [3.309, 4.565, 8.558], [6.03, 0.002, 5.441], [0.724, 1.404, 5.464], [3.592, 7.854, 13.804], [3.408, 2.552, 21.644], [5.159, 3.669, 21.926], [-0.088, 5.079, 21.444], [5.152, 5.04, 23.394], [4.976, 6.56, 19.337], [8.295, 1.096, 16.538], [6.765, 5.512, 19.378], [6.911, 1.086, 23.035], [6.909, -0.171, 21.453], [0.056, 8.999, 17.783], [1.658, 10.29, 23.407], [6.854, 0.165, 19.356], [6.906, 7.803, 21.636], [6.884, 6.917, 17.602], [1.589, 9.009, 19.846], [4.635, 8.766, 15.944], [1.808, 8.015, 18.026], [3.415, 0.285, 19.389], [10.371, 4.881, 19.349], [8.26, 5.318, 16.737], [3.397, 5.08, 21.444], [5.241, 2.747, 18.021], [8.662, 3.668, 21.928], [8.655, 5.042, 23.395], [1.706, 3.963, 19.805], [5.269, 9.24, 19.745], [8.664, 10.29, 23.405], [5.159, 10.29, 23.408], [5.156, 8.92, 21.935], [3.303, 5.222, 19.282], [3.406, -0.172, 21.451], [3.67, 1.513, 17.854], [-0.089, 2.553, 21.646], [3.402, 6.331, 23.029], [1.659, 3.67, 21.932], [0.026, -0.094, 19.373], [-0.09, -0.17, 21.447], [-0.095, 7.804, 21.639], [5.162, 2.233, 23.455], [1.651, 7.483, 23.459], [5.228, 1.334, 19.722], [5.08, 4.03, 19.749], [1.548, 1.066, 19.321], [3.41, 1.083, 23.035], [2.689, 10.234, 14.589], [8.7, 3.921, 19.865], [6.757, 4.372, 17.8], [1.662, 2.232, 23.462], [5.157, 7.48, 23.457], [9.412, 7.024, 16.373], [8.855, 0.712, 18.579], [6.904, 6.333, 23.024], [6.788, 9.414, 17.735], [6.902, 5.079, 21.44], [5.16, 8.148, 17.901], [8.657, 8.921, 21.931], [-0.089, 1.081, 23.035], [8.591, 9.019, 19.781], [3.667, 4.282, 17.426], [8.513, 8.273, 17.838], [6.913, 2.554, 21.641], [8.652, 7.482, 23.456], [6.763, 1.533, 17.751], [10.298, 4.36, 17.331], [1.655, 8.921, 21.932], [3.404, 7.803, 21.645], [2.226, 3.361, 13.113], [8.466, 3.298, 16.055], [1.656, 5.041, 23.406], [8.66, 2.233, 23.462], [8.827, 6.264, 18.838], [-0.095, 6.334, 23.029], [2.529, 1.956, 16.056], [6.23, 6.162, 12.885], [3.777, 4.832, 10.754], [1.042, 3.12, 9.806], [3.376, 9.219, 18.095], [6.607, 9.306, 14.204], [3.48, 6.667, 17.231], [8.619, 1.917, 12.351], [5.275, 2.052, 10.971], [2.742, 1.28, 13.15], [1.91, 8.229, 15.909], [7.074, 1.286, 14.852], [10.369, 8.518, 15.272], [5.127, 2.722, 15.95]]}, "run_times": ["melt and quench of 2 cells with the learned potential PET-MAD, 64 runs (158 atoms): 1,978 to 5,809 s each on 4 vCPUs (AMD EPYC, Intel Xeon).", "r²SCAN relaxation, 126 runs (158 atoms): 113 to 1,008 s each on 16 vCPUs (AMD EPYC, Intel Xeon).", "HSE06 single point, 3 runs (158 atoms): 393 to 486 s each on 16 vCPUs (AMD EPYC)."]}